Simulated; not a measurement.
{"formula": "Pu(BH4)2", "space_group": "R-3m", "property": "band gap", "method": {"name": "HSE06, without phonons or spin–orbit coupling", "program": "dft", "known_error": "We have no test on such magnets, and in our tests on four magnetic dioxides of actinides HSE06 missed the measured gap by 0.3 eV on average."}, "notes": ["The least direct gap is taken within one spin.", "HSE06 with spin–orbit coupling isn't set up here for magnets.", "Spin–orbit coupling, which is left out, splits a partly filled f shell, and may change this gap markedly.", "Coordinates of k are in the reciprocal axes of the conventional cell.", "The remaining notes are on the crystal's structure and ground state.", "A partly filled 5f shell has several states in r²SCAN, and a calculation can end in one that is up to 0.1 eV per atom above the lowest, with another gap and another ranking of the magnetic orders. In our tests, r²SCAN's volumes for metals with moments on plutonium ran from 6% too small to 10% too large.", "The ground state's moments on plutonium are the spins alone, without the orbital moments that spin–orbit coupling brings. The real moments on plutonium, and their order, may be quite different, and in many such metals they vanish.", "DFT can miss strong correlation in the 5f bands of plutonium, so the real states at the Fermi level may be quite different.", "r²SCAN can give a metal moments that are too large, or that the real one lacks, and can choose the wrong order."], "caution": "The crystal's structure or ground state is in some doubt; see the notes after the results.", "structure": {"cell": {"a": 4.56, "c": 15.386}, "sites": [["Pu", "3a", 0, 0, 0], ["B", "6c", 0, 0, 0.2344], ["H", "6c", 0, 0, 0.1562], ["H", "18h", 0.1481, 0.8519, 0.2597]], "relaxed_in": "r²SCAN", "starting_structure": "a calculated one from the Alexandria database"}, "values": {"band_gap_eV": 1.05, "gap_type": "indirect", "valence_top_at": "Γ", "conduction_bottom_at": "zone-boundary point k = (0, 0.5, 1)", "least_direct_gap_eV": 1.25, "least_direct_gap_at": "zone-boundary point k = (0, 0, 1.5)", "band_gap_with_spin_orbit_eV": null}, "ground_state": {"method": "r²SCAN", "program": "dft", "energy_above_hull_meV_per_atom": 48, "band_gap_eV": 0.0, "band_gap_with_spin_orbit_eV": 0.0, "magnetic_order": "ferromagnetic", "kind_of_order_is_decided_in_this_method": false}, "notes_on_the_results": {"notes": ["Both edges belong to the majority spin.", "The structure was relaxed as a metal's, since r²SCAN leaves it no gap.", "The remaining notes are on the crystal's structure and ground state.", "The magnetic order is undecided, since the lowest states are too close to rank with confidence.", "The gap depends on the order: in r²SCAN and on the same k-points, another state, with opposed spins and no net moment, has a gap of 0.31 eV.", "The ground state's bands, in r²SCAN, touch or overlap only slightly, and that functional can close a real gap.", "Spin–orbit coupling takes the ground state's density of states at the Fermi level from 0.02 to 0.12 per eV per atom."]}, "run_times": {"this_property": ["HSE06 single point with band energies, 2 runs (11 atoms, 196 k-points, bands at 5 k-points, spin-polarised): 98 s to 2.8 min each on 16 vCPUs (AMD EPYC).", "PBEsol+U single point, 2 runs (11 atoms, 25 k-points, spin-polarised): 3 s each on 4 vCPUs (AMD EPYC).", "PBEsol+U search for the lowest filling of the orbitals (11 atoms, 25 k-points, spin-polarised, light settings): 7 s on 4 vCPUs (AMD EPYC).", "Together these used 72 vCPU-minutes."]}}